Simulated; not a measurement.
{"formula": "Pd12Pt3In", "space_group": "P4/mmm", "property": "plasma frequency and Fermi velocity", "method": {"name": "r²SCAN", "program": "The DFT code and BoltzTraP2 26.3.1", "known_error": "In our tests on 28 metals, its plasma frequencies missed the measured ones by 13% in the median and were mostly too high, most of all in the magnets Fe and FeSn, at 1.7 and 2.6 times the measured."}, "notes": ["BoltzTraP2 interpolated the bands from 10008 irreducible k-points. The sums over the Fermi surface are at 300 K, without spin–orbit coupling. The plasma frequency is Drude's, unscreened. All electrons are taken to have one mean free path λ, which isn't calculated. Correlations that make electrons heavier are left out.", "These are the figures of the magnetic order that is given, and can change much with that order.", "The remaining notes are on the crystal's structure and ground state.", "The magnetic orders were compared without spin–orbit coupling, which is strong on Pt, and can change which is lowest."], "caution": "The crystal's structure or ground state is in some doubt; see the notes after the results.", "values": {"plasma_frequency_eV": 4.4, "rms_fermi_velocity_1e5_m_per_s": 2.91, "resistivity_times_mean_free_path_1e-16_ohm_m2": 9.52, "lowest_plasma_frequency_eV": 3.53, "highest_plasma_frequency_eV": 4.77, "resistivity_times_mean_free_path_along_best_axis_1e-16_ohm_m2": 8.14, "resistivity_times_mean_free_path_along_worst_axis_1e-16_ohm_m2": 14.4, "spin_polarisation_of_current_percent": 19}, "structure": {"cell": {"a": 3.93, "c": 15.773}, "sites": [["Pd", "1a", 0, 0, 0], ["Pd", "1b", 0, 0, 0.5], ["Pd", "2g", 0, 0, 0.2475], ["Pd", "4i", 0, 0.5, 0.1231], ["Pd", "4i", 0, 0.5, 0.3717], ["Pt", "1c", 0.5, 0.5, 0], ["Pt", "2h", 0.5, 0.5, 0.2458], ["In", "1d", 0.5, 0.5, 0.5]], "relaxed_in": "r²SCAN", "starting_structure": "a calculated one from the Alexandria database"}, "ground_state": {"method": "r²SCAN", "program": "dft", "energy_above_hull_meV_per_atom": 12, "magnetic_order": "ferromagnetic", "kind_of_order_is_decided_in_this_method": false}, "notes_on_the_results": {"notes": ["The plasma frequency is 4.77 eV in the ab plane and 3.53 along c, with a root mean square of 4.40.", "The resistivity times λ is 8.14 × 10⁻¹⁶ Ω m² in the ab plane and 14.4 along c, with a harmonic mean of 9.52.", "The mean plasma frequency is 3.39 eV for the majority spin and 2.80 eV for the minority spin, which add in squares. In these sums the two spins have 0.44 and 0.89 states per eV and atom, with root-mean-square velocities of 3.89 and 2.26 × 10⁵ m/s. With one relaxation time, the current's spin polarisation is 19%, in favour of the majority spin.", "The remaining notes are on the crystal's structure and ground state.", "The magnetic order is undecided, since the lowest states are too close to rank with confidence. DFT often gives a metal weak moments that the real one lacks, so this one's may not be real.", "Spin–orbit coupling takes the ground state's largest spin moment from 0.34 to 0.06 μB."]}, "run_times": {"this_property": ["r²SCAN single point with band energies, 75 runs (16 atoms, 1,152 k-points, spin-polarised): from 45 s (bands at 160 k-points) to 4.6 min (bands at 230 k-points) on 16 vCPUs, summing to 2.1 h.", "BoltzTraP2, band interpolation and Boltzmann transport, 5 runs (16 atoms): from 8 s (38 bands, 44 irreducible k-points) to 36 s (39 bands, 1,377 irreducible k-points) on 4 vCPUs (AMD EPYC), summing to 85 s.", "BoltzTraP2, band interpolation and Boltzmann transport, 2 runs (16 atoms, 40 bands): 2.6 min (3,750 irreducible k-points) and 12 min (10,008 irreducible k-points) on 32 vCPUs (AMD EPYC).", "Together these used 41 vCPU-hours."]}}